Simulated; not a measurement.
{"formula": "Rb2KTlF6", "space_group": "C2/m", "property": "effective masses", "method": {"name": "r²SCAN without spin–orbit coupling or phonons, as the bare bands' conductivity masses, averaged over each edge's carriers at 300 K", "program": "The DFT code and BoltzTraP2 26.3.1", "known_error": "We have no test on bands as narrow as its holes', whose masses depend strongly on the functional, and whose real carriers often hop as small polarons, while in our tests the electrons' masses of 12 semiconductors were 8% off HSE06's."}, "notes": ["A carrier's mass is the harmonic mean over directions.", "The distance to the next band is the least at one k-point, among the states within 0.1 eV of the edge.", "Spin–orbit coupling on its heavy atoms can change the masses markedly.", "Coordinates of k are in the reciprocal axes of the conventional cell.", "The remaining notes are on the crystal's structure and ground state.", "The gap of a halide in r²SCAN is typically 25 to 35% too narrow, by our tests."], "values": {"electron_mass_mₑ": 0.9, "electron_masses_by_direction_mₑ": {"along b": 0.88, "at 17° from a": 0.9, "at 17° from the normal to the ab plane": 0.91}, "electron_density_of_states_mass_mₑ": 0.87, "effective_density_of_conduction_states_at_300_K_per_cm3": 2e+19, "conduction_bottom_at": "Γ", "distance_to_the_next_conduction_band_eV": 3.89, "hole_mass_mₑ": 6.3, "hole_masses_by_direction_mₑ": {"at 6° from the normal to the bc plane": 4.9, "along b": 6.8, "at 6° from c": 7.8}, "hole_density_of_states_mass_mₑ": 18, "effective_density_of_valence_states_at_300_K_per_cm3": 2e+21, "valence_top_at": "zone-boundary point k = (0.5, 0.5, 0)", "distance_to_the_next_valence_band_eV": 0.0}, "structure": {"cell": {"a": 11.136, "b": 6.433, "c": 6.626, "beta": 124.48}, "sites": [["Rb", "4i", 0.2454, 0, 0.7342], ["K", "2a", 0, 0, 0], ["Tl", "2d", 0, 0.5, 0.5], ["F", "4i", 0.2751, 0, 0.1834], ["F", "8j", 0.054, 0.2641, 0.3294]], "relaxed_in": "r²SCAN", "starting_structure": "a calculated one from the Alexandria database"}, "ground_state": {"method": "r²SCAN", "program": "dft", "energy_above_hull_meV_per_atom": 0, "magnetic_order": "none"}, "run_times": {"this_property": ["r²SCAN single point with band energies (10 atoms, 48 k-points, bands at 88 k-points): 24 s on 4 vCPUs (Intel Xeon).", "r²SCAN single point with band energies, 4 runs (10 atoms, 48 k-points): from 9 s (bands at 150 k-points) to 16 s (bands at 299 k-points) on 16 vCPUs (Intel Xeon), summing to 47 s.", "BoltzTraP2, band interpolation and Boltzmann transport (10 atoms, 4 bands, 497 irreducible k-points): 8 s on 4 vCPUs (Intel Xeon).", "Together these used 15 vCPU-minutes."]}}